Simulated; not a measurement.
{"formula": "PaRuIn", "space_group": "C2/m", "property": "electric field gradients and quadrupole couplings", "method": {"name": "r²SCAN", "program": "our DFT code", "known_error": "In our tests on 74 crystals, 83 quadrupole couplings of various elements lay typically 10% from the measured ones, and within 25% four times in five, though small ones can be far off."}, "notes": ["The gradients are for atoms at rest. Vzz is the tensor's principal value of largest size. A coupling is the size of eQVzz/h, for the isotope's tabulated quadrupole moment Q (Stone, IAEA, INDC(NDS)-0833, 2021).", "Spin–orbit coupling is left out, which can move the gradients at and beside Pa and In. In our tests it moved some heavy elements' by next to nothing, and Bi's in Bi₂Se₃ by over half.", "The remaining notes are on the crystal's structure and ground state.", "Few compounds of Pa have been made, so a missing competing phase is likelier than usual.", "DFT can miss strong correlation in the 5f bands of protactinium, so the real states at the Fermi level may be quite different."], "caution": "Some of these results are doubtful; see the notes after them.", "structure": {"cell": {"a": 11.416, "b": 4.808, "c": 4.993, "beta": 104.94}, "sites": [["Pa", "4i", 0.1389, 0, 0.3115], ["Ru", "4i", 0.1929, 0, 0.7859], ["In", "4i", 0.4223, 0, 0.1951]], "relaxed_in": "r²SCAN", "starting_structure": "a calculated one from the Open Quantum Materials Database"}, "values": {"sites": {"Pa": {"Vzz_1e21_V_per_m2": null}, "Ru": {"Vzz_1e21_V_per_m2": 26.8, "asymmetry": 0.04, "isotope": "101Ru", "quadrupole_coupling_size_MHz": 298, "highest_NQR_line_MHz": 89.3}, "In": {"Vzz_1e21_V_per_m2": 9.09, "asymmetry": 0.93, "Vzz_axis": "at 78° to its shortest bond (to Ru)", "isotope": "115In", "quadrupole_coupling_size_MHz": 170, "highest_NQR_line_MHz": 26.2}}}, "ground_state": {"method": "r²SCAN", "program": "our DFT code", "energy_above_hull_meV_per_atom": 0, "magnetic_order": "none"}, "repeats": [{"of": "a calculation of field gradients", "report": ["Where the record gives no value, any figure that this repeat has for it isn't a value either.", "Electric field gradients at In, by VASP in r²SCAN, for the crystal at rest. Vzz is the tensor's principal value of largest size, in 10²¹ V/m², and η its asymmetry. C_Q is the size of eQVzz/h, for ¹¹⁵In, which has spin 9/2 and Q = +772 mb. Every atom is held where it was in our DFT code's calculation of the field gradients.", "In: Vzz = +8.67 at 79° to its shortest bond (to Ru) and η = 0.88, so ¹¹⁵In has C_Q = 162 MHz and its highest NQR line at 25.2 MHz.", "Vzz at other sites: Pa +59.2, Ru +26.6. Vzz at Pa is unsure, since the f shell may be partly filled, and this calculation can't be relied on for which of its orbitals are filled.", "Spin–orbit coupling is left out, which can move the gradients at and beside Pa and In.", "In our tests in r²SCAN, gradients of over 10²¹ V/m² differed between the two codes by 2.5% in the median, and by 14% or more at one site in ten.", "The number of sites follows from the structure, which the repeat holds, so it isn't checked."]}], "notes_on_the_results": {"notes": ["In 10²¹ V/m², Vzz comes out as +51.2 (asymmetry 0.13) at Pa. That isn't given as a value, since the f shell may be partly filled, and this calculation can't be relied on for which of its orbitals are filled.", "By Löwdin's projections, In's p orbital along the axis of Vzz holds 0.66 electrons, and the two across it 0.74 each on average. These counts move charge from anions to cations, so they compare only between sites with like neighbours, and to about 0.03 electron. In our tests an imbalance of under 0.2 electron followed the gradient poorly.", "At Ru, a coarser mesh of k-points may change the gradient by up to a quarter, or by 0.04 × 10²¹ V/m² where it is small.", "Where the asymmetry is near 1, Vzz's sign and axis say little."]}, "run_times": {"this_property": ["Our DFT code, r²SCAN single point with electric field gradients, 2 runs (6 atoms): 75 s (1,620 k-points) and 1.7 min (3,024 k-points) on 16 vCPUs (Intel Xeon).", "Our DFT code, r²SCAN single point (6 atoms, 720 k-points): 3.5 min on 4 vCPUs (Intel Xeon).", "Together these used 61 vCPU-minutes."]}}